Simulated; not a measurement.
{"formula": "LiNiF4", "space_group": "P2_1/c", "property": "band gap", "method": {"name": "HSE06, without phonons or spin–orbit coupling", "program": "dft", "known_error": "In our tests on 44 magnetic insulators of 3d metals, HSE06 missed the measured gap, mostly an edge of absorption, by 0.7 eV on average, and was usually too wide."}, "notes": ["The least direct gap is taken within one spin.", "Excitations within a partly filled d shell can absorb light far below this gap.", "Coordinates of k are in the reciprocal axes of the conventional cell.", "The remaining notes are on the crystal's structure and ground state.", "r²SCAN+U can choose the wrong magnetic order, or give one to a crystal that really has none."], "caution": "The crystal's structure or ground state is in some doubt; see the notes after the results.", "values": {"band_gap_eV": 3.05, "gap_type": "indirect", "valence_top_at": "Γ", "conduction_bottom_at": "zone-boundary point k = (0.5, 0, 0)", "least_direct_gap_eV": 3.18, "least_direct_gap_at": "zone-boundary point k = (0.5, 0, 0)", "sizes_of_the_largest_moments_within_atomic_spheres_μB": {"Ni": 0.9}}, "structure": {"cell": {"a": 5.329, "b": 4.53, "c": 5.463, "beta": 112.94}, "sites": [["Li", "2a", 0, 0, 0], ["Ni", "2d", 0.5, 0, 0.5], ["F", "4e", 0.1748, 0.1781, 0.3611], ["F", "4e", 0.3566, 0.7205, 0.65]], "relaxed_in": "r²SCAN+U (U = 2.4 eV on Ni)", "starting_structure": "a calculated one from the Open Quantum Materials Database"}, "ground_state": {"method": "r²SCAN+U", "program": "dft", "energy_above_hull_meV_per_atom": 4, "band_gap_eV": 1.32, "magnetic_order": "ferromagnetic", "kind_of_order_is_decided_in_this_method": false}, "notes_on_the_results": {"notes": ["Both edges belong to the majority spin.", "The remaining notes are on the crystal's structure and ground state.", "The magnetic order is undecided, since the lowest states are too close to rank with confidence.", "The gap depends on the order: in r²SCAN+U and on the same k-points, another state, with opposed spins and no net moment, has a gap that is 0.16 eV wider."]}, "run_times": {"this_property": ["HSE06 single point with band energies (12 atoms, 64 k-points, bands at 2 k-points, spin-polarised): 99 s on 16 vCPUs (Intel Xeon)."]}}